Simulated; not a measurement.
{"formula": "CsGeBr3", "space_group": "R3m", "property": "band gap under pressure", "method": {"name": "r²SCAN+rVV10, from cells of slightly less and more volume with the shape and atoms relaxed, at 0 K", "program": "dft", "known_error": "In our tests of r²SCAN on nine mostly stiff crystals without moments, the gap's dE/d ln V was on average 1.0 eV from the measured one and its dE/dP 7 meV per GPa, though a soft crystal's error per GPa can be many times that."}, "notes": ["The remaining notes are on the crystal's structure and ground state.", "The gap of a halide in r²SCAN+rVV10 is typically 25 to 35% too narrow, by our tests."], "structure": {"cell": {"a": 7.827, "c": 9.849}, "sites": [["Cs", "3a", 0, 0, 0], ["Ge", "3a", 0, 0, 0.4767], ["Br", "9b", 0.1606, 0.8394, 0.3423]], "relaxed_in": "r²SCAN+rVV10", "starting_structure": "a calculated one from the Materials Project"}, "values": {"gap_slope_with_pressure_meV_per_GPa": -487, "gap_slope_with_log_volume_eV": 6.92, "least_direct_gap_slope_with_log_volume_eV": 6.92, "hydrostatic_bulk_modulus_GPa": 14.2}, "ground_state": {"method": "r²SCAN+rVV10", "program": "dft", "energy_above_hull_meV_per_atom": 0, "band_gap_eV": 1.2, "magnetic_order": "none"}, "notes_on_the_results": {"notes": ["With 2% less and more volume (steps of 0.02 in ln V), and the shape and atoms relaxed, the pressure changes by +0.30 and −0.27 GPa, which is a bulk modulus of 14.2 GPa. Each 1% of volume changes a by 0.27% and c by 0.46%.", "The r²SCAN+rVV10 gap changes by −144 meV when squeezed and by +133 meV when stretched, so dE/d ln V is 6.92 eV and dE/dP is −487.3 meV per GPa.", "The gap stays direct, so the least direct gap has nearly the same slope."]}, "run_times": {"this_property": ["r²SCAN+rVV10 relaxation in a fixed cell, 3 runs (5 atoms, 256 k-points, 2 steps): 14 to 31 s each on 4 vCPUs (AMD EPYC), summing to 66 s.", "r²SCAN+rVV10 relaxation in a fixed cell, 2 runs (5 atoms, 256 k-points): 8 s (1 step) and 9 s (4 steps) on 16 vCPUs (AMD EPYC).", "r²SCAN+rVV10 single point with band energies, 3 runs (5 atoms, 54 k-points, bands at 27 k-points): 7 to 9 s each on 4 vCPUs (AMD EPYC), summing to 25 s.", "Together these used 11 vCPU-minutes."]}}